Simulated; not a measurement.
{"formula": "LiPdAlF6", "space_group": "P-31c", "property": "dielectric response", "method": {"name": "r²SCAN finite displacements for the vibrations and the Born charges, by forces and Berry phases, and HSE06 perturbation theory for the electronic permittivity, at 0 K, in its magnetic order", "program": "dft", "known_error": "In our tests of this method on magnetic insulators in which HSE06 gave a value, most of them with a U, the electronic permittivity was typically 5% from the measured one (12 crystals, whose mean errors reached 10%), and the static one typically 7% (15, many measured at room temperature, whose mean errors reached 21%), but no tested crystal had a moment on a 4d or 5d metal."}, "notes": ["Perturbation theory here doesn't take r²SCAN with spin, so the electronic permittivity is HSE06's, on the same structure.", "The indices and the reflectance, at normal incidence, hold well below the gap and above the vibrations, and the polarisability is by Clausius and Mossotti's relation. A single permittivity is a mean over directions, and the single index and the reflectance follow from the mean electronic permittivity. The principal indices are listed lowest first, and the birefringence is their spread.", "Tensors have x along a and y in the plane of a and b, and a Born tensor is that of the atom at its site's listed position, with a row for each direction of the field.", "The listed frequencies are harmonic, at Γ and transverse, with each degenerate set given once. Stability away from Γ wasn't calculated.", "The remaining notes are on the crystal's structure and ground state.", "r²SCAN can choose the wrong magnetic order, or give one to a crystal that really has none."], "caution": "The crystal's structure or ground state is in some doubt; see the notes after the results.", "values": {"static_permittivity": 5.69, "electronic_permittivity": 2.34, "ionic_permittivity": 3.35, "refractive_index": 1.53, "principal_refractive_indices": [1.527, 1.527, 1.537], "birefringence": 0.01, "reflectance_below_the_gap": 0.044, "electronic_polarisability_Å3_per_formula_unit": 7.22, "static_permittivity_tensor": [[5.42, 0, 0], [0, 5.42, 0], [0, 0, 6.23]], "electronic_permittivity_tensor": [[2.33, 0, 0], [0, 2.33, 0], [0, 0, 2.36]], "born_charges_e": [{"site": "Li", "mean": 1.12, "tensor": [[1.14, 0, 0], [0, 1.14, 0], [0, 0, 1.08]]}, {"site": "Pd", "mean": 2.34, "tensor": [[2.32, -0.01, 0], [0.01, 2.32, 0], [0, 0, 2.37]]}, {"site": "Al", "mean": 3.12, "tensor": [[3.07, 0, 0], [0, 3.07, 0], [0, 0, 3.24]]}, {"site": "F", "mean": -1.1, "tensor": [[-0.87, 0.1, 0.14], [0, -1.31, -0.51], [0.06, -0.48, -1.12]]}], "infrared_active_frequencies_cm-1": [119, 141, 182, 195, 258, 269, 295, 329, 389, 397, 419, 453, 563, 577], "permittivity_that_each_adds": [0.04, 0.4, 0.01, 0.31, 0.01, 0.09, 0.39, 0.32, 0.1, 0.09, 0.77, 0.01, 0.39, 0.41], "other_optical_frequencies_cm-1": [122, 141, 165, 179, 238, 253, 279, 297, 310, 330, 369, 386, 391, 407, 422, 445, 575, 577, 584, 698], "highest_polar_longitudinal_frequency_cm-1": 712}, "structure": {"cell": {"a": 4.974, "c": 9.133}, "sites": [["Li", "2c", "1/3", "2/3", 0.25], ["Pd", "2b", 0, 0, 0], ["Al", "2d", "2/3", "1/3", 0.25], ["F", "12i", 0.0265, 0.372, 0.639]], "relaxed_in": "r²SCAN", "starting_structure": "a calculated one from the Materials Project"}, "ground_state": {"method": "r²SCAN", "program": "dft", "energy_above_hull_meV_per_atom": 0, "magnetic_order": "antiferromagnetic"}, "notes_on_the_results": {"notes": ["Of the 3.35 that the ions add to the mean permittivity, 0.77 comes from the vibration at 419 cm⁻¹ (kinetic energy 52% F and 47% Li), 0.41 from that at 577 cm⁻¹ (51% Al and 48% F) and 0.40 from that at 141 cm⁻¹ (66% F and 32% Pd). The polar vibrations' mean frequency, weighted by what each adds and taken over inverse squares, is 269 cm⁻¹. That leaves out those under 141 cm⁻¹, which together add only 0.04.", "The lowest optical vibration's kinetic energy is 59% Pd and 41% F, and the highest one's 51% Al and 40% F.", "The structure's symmetry forbids piezoelectricity.", "For comparison, the crystal was relaxed again and calculated wholly in PBEsol, with a U of 3.5 eV on Pd. Its volume there is 0.3% larger. Its gap on the k-mesh is then 3.00 eV. That gives a mean electronic permittivity of 2.65 and a static one of 6.21, with the lowest vibration at 116 cm⁻¹. That relaxation, and any run in PBEsol with phonons or Berry phases, count in this record's times, but not in its values.", "The remaining notes are on the crystal's structure and ground state.", "Without a U, the gap in r²SCAN of a compound with moments on an open d shell can be several times too narrow."]}, "run_times": {"this_property": ["r²SCAN finite-difference Γ-point phonons with their ground state (18 atoms, 75 k-points, spin-polarised): 4.8 min on 16 vCPUs (Intel Xeon).", "r²SCAN single point with Berry-phase polarisation, 10 runs (18 atoms, 144 k-points, spin-polarised): 14 to 37 s each on 16 vCPUs (Intel Xeon), summing to 5.1 min.", "HSE06 single point (18 atoms, 32 k-points, spin-polarised): 46 s on 16 vCPUs (Intel Xeon).", "HSE06 DFPT permittivity and Born charges with their ground state (18 atoms, 32 k-points, further k-points of its own for the field's response, spin-polarised): 3.4 min on 32 vCPUs (Intel Xeon).", "PBEsol+U single point (18 atoms, 75 k-points, spin-polarised): 10 s on 4 vCPUs (AMD EPYC).", "PBEsol+U single point (18 atoms, 256 k-points, spin-polarised): 11 s on 16 vCPUs (AMD EPYC).", "PBEsol+U relaxation (18 atoms, 75 k-points, spin-polarised, 5 steps): 10 s on 16 vCPUs (AMD EPYC).", "PBEsol+U single point with band energies, 3 runs (18 atoms, 256 k-points, spin-polarised): from 10 s (bands at 38 k-points) to 12 s (bands at 72 k-points) on 16 vCPUs (AMD EPYC), summing to 32 s.", "PBEsol+U DFPT Γ-point phonons, permittivity and Born charges with their ground state (18 atoms, 75 k-points, further k-points of its own for the field's response, spin-polarised): 69 s on 16 vCPUs (Intel Xeon).", "Together these used 5.2 vCPU-hours."]}}